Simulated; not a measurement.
{"material": "Ta(110) on Sr-ended SrZrO₃(101) (orthorhombic perovskite structure)", "family": "metal films on oxides and halides", "design": {"metal": "Ta(110)", "substrate": "SrZrO3(101):Sr"}, "interface": "Ta(110) on Sr-ended SrZrO₃(101) (orthorhombic perovskite structure)", "metal_structure": "bcc", "model": "A clean film on a clean face, at 0 K. It is strained to a common cell with at least six of its atoms to a layer, and never to a smaller one or a multiple of that, even where the two lattices match, so it usually meets the face at many different sites. The work of adhesion is the work to part them, or twice the metal's surface energy if that is less. The contact angle follows from it by the Young–Dupré equation.", "method": "r²SCAN+rVV10 with PAW at 450 eV, in the DFT code. The learned potential PET-MAD searched for the face's reconstruction and the film's placing, and DFT relaxed the lowest that it found, with the ceramic's lower half held and the film's outer layers rigid. There is no dipole correction. Each material's crystal and surface energy, and an insulator's band edges, were calculated once beforehand, and aren't among this design's timed runs.", "check_against_measurements": {"summary": "The work of adhesion was compared with published wetting, mostly read at second hand (Harding 1970, Ogino 1973, Li 1992, Gladkikh 2015, and others). Nearly all is of liquid drops, whose works were divided by 0.78, the median ratio of the liquids' measured tensions to the calculated surface energies. On 46 pairs, changes were 0.73 J/m² off, against 0.84 for predicting none, but changes of substrate alone were no better than predicting none, and Fe, Co and Ni on silica came out about 1 J/m² too low. So the least change is supported only for a change of metal. A single contact angle, fitted to all pairs, does better, at 0.60. Pairs that reacted in the laboratory were left out, though some are allowed here, such as Ti on MgO. The angle was not scored, and the height and the barrier are unchecked. Three pairs that were found later, on Y₂O₃ and BaTiO₃, were missed by 0.4 to 0.6 J/m², and leave those figures nearly as they are. Only 16 of the listed crystals were compared, so the rest are unchecked, as are films of Sb, Bi and compounds.", "properties": {"work of adhesion": {"bar": "missed, with an error in a change of 0.73 J/m² where at most 0.45 was allowed, and 73% of signs right where 80% were needed", "least_change_taken_as_resolved": "0.8 J/m²"}}, "failed": {"a work of adhesion's change between two substrates": "an error in a change of 0.68 J/m², against a bar of 0.45 and 0.60 for predicting no change"}}, "warnings": ["This face's ending names its highest atoms, or an ionic crystal's highest cation, which needn't make up its whole outer plane.", "A barrier below about 1 eV may be no barrier at all, since r²SCAN's Fermi level stops near its own conduction edge, which lies up to 0.8 eV below HSE06's."], "work_of_adhesion_J_per_m2": 1.43, "work_to_part_J_per_m2": 1.43, "work_to_part_before_sides_relax_J_per_m2": 2.61, "work_to_part_by_PET_MAD_J_per_m2": 1.16, "given_back_as_sides_relax_J_per_m2": {"film": 0.84, "ceramic": 0.33}, "contact_angle_degrees": 120, "metal_surface_energy_J_per_m2": 2.86, "ceramic_surface_energy_mean_of_both_faces_J_per_m2": 1.44, "first_layer_above_highest_ceramic_atom_angstrom": 2.42, "first_layer_to_nearest_ceramic_atom": {"Ta–Sr": {"least_angstrom": 3.09, "mean_angstrom": 3.29, "film_atoms": 9, "film_atoms_near_the_least": 8, "near_means_within_angstrom": 0.35}, "Ta–O": {"least_angstrom": 2.1, "mean_angstrom": 3.01, "film_atoms": 9, "film_atoms_near_the_least": 4, "near_means_within_angstrom": 0.35}, "Ta–Zr": {"least_angstrom": 4.19, "mean_angstrom": 4.77, "film_atoms": 9, "film_atoms_near_the_least": 4, "near_means_within_angstrom": 0.35}}, "in_the_top_angstrom_of_a_cell_of_the_bare_face": "4 O and 4 Sr", "area_angstrom2": 67.2, "film_principal_strains": [0.0143, -0.0419], "angle_as_laid_between_film_shortest_in_plane_bond_and_face_shortest_repeat_degrees": 0.0, "k_mesh": [3, 3, 1], "electron_barrier_with_HSE06_edges_eV": 0.63, "ceramic_HSE06_gap_on_its_mesh_eV": 5.34, "barrier_range_over_the_middle_atoms_eV": 0.85, "barrier_definition": "The bulk's HSE06 conduction edge, lined up on the electrostatic potential at the slab's middle atoms, less the slab's r²SCAN+rVV10 Fermi level. The range is the span of those atoms' line-ups. That span is between single sites of a thin, relaxed slab, and isn't the mean's error. In 173 test designs the innermost atoms alone moved the mean by at most about 0.25 eV.", "bulk_HSE06_and_r2SCAN_edges_seconds_on_16_CPUs": 61, "crystals": ["SrZrO₃ is indexed in Pnma, with a = 5.824 Å, b = 8.187 Å, c = 5.776 Å, as DFT relaxed it. It started from the Crystallography Open Database's entry 1528398, which PET-MAD relaxed first."], "structure_relaxed_by_PET_MAD": {"cell_angstrom": [[0.0, -8.187, 0.0], [8.203, 0.0, 0.0], [0.0, 0.0, 27.202]], "elements": ["Sr", "Sr", "O", "O", "O", "O", "Sr", "Sr", "O", "O", "O", "O", "Zr", "Zr", "Zr", "Zr", "O", "O", "O", "O", "Sr", "Sr", "O", "O", "O", "O", "Sr", "Sr", "O", "O", "O", "O", "Zr", "Zr", "Zr", "Zr", "O", "O", "O", "O", "Ta", "Ta", "Ta", "Ta", "Ta", "Ta", "Ta", "Ta", "Ta", "Ta", "Ta", "Ta", "Ta", "Ta", "Ta", "Ta", "Ta", "Ta", "Ta", "Ta", "Ta", "Ta", "Ta", "Ta", "Ta", "Ta", "Ta", "Ta", "Ta", "Ta", "Ta", "Ta", "Ta", "Ta", "Ta", "Ta"], "positions_angstrom": [[6.211, -6.136, 11.746], [2.339, -6.151, 11.888], [4.52, -3.944, 12.059], [4.118, -0.619, 12.075], [7.799, -4.175, 12.076], [8.328, -7.429, 12.109], [2.162, -2.196, 11.761], [6.248, -2.071, 11.71], [0.148, -1.985, 10.306], [2.095, -4.276, 10.284], [2.123, -7.969, 10.155], [4.293, -6.182, 10.191], [0.117, 0.069, 10.027], [0.052, -4.062, 9.982], [4.135, -8.277, 9.984], [4.176, -4.104, 9.959], [3.929, -2.089, 9.624], [6.205, -3.922, 9.652], [6.22, -0.104, 9.931], [8.084, -6.093, 9.588], [2.035, -6.141, 8.07], [6.082, -6.141, 8.014], [0.383, -3.769, 7.916], [0.383, -0.325, 7.916], [3.889, -4.418, 7.914], [3.889, -7.863, 7.914], [6.393, -2.047, 7.815], [2.253, -2.051, 7.576], [4.343, -2.051, 6.148], [6.255, -4.208, 6.286], [6.254, -8.082, 6.282], [0.217, -6.143, 6.198], [4.196, -8.124, 5.964], [0.126, -0.016, 5.985], [0.12, -4.082, 5.985], [4.192, -4.167, 5.963], [8.1, -2.052, 5.69], [2.16, -3.95, 5.731], [2.164, -0.163, 5.724], [4.224, -6.146, 5.5], [2.081, -4.022, 14.824], [1.251, -1.382, 14.795], [0.169, -7.111, 14.147], [4.738, -3.96, 14.128], [4.029, -0.925, 14.134], [2.95, -6.664, 14.864], [-0.571, -4.108, 14.119], [6.669, -1.326, 14.819], [5.718, -6.688, 14.829], [1.179, -5.439, 16.97], [0.24, -2.708, 16.963], [-0.642, 0.09, 16.987], [3.952, -5.325, 16.988], [3.005, -2.607, 16.958], [2.086, 0.061, 16.99], [6.677, -5.353, 16.946], [5.713, -2.684, 16.934], [4.821, 0.054, 16.988], [2.09, -4.022, 19.371], [1.178, -1.293, 19.371], [0.267, -6.751, 19.371], [4.824, -4.022, 19.371], [3.913, -1.293, 19.371], [3.001, -6.751, 19.371], [-0.644, -4.022, 19.371], [6.647, -1.293, 19.371], [5.736, -6.751, 19.371], [1.178, -5.386, 21.702], [0.267, -2.657, 21.702], [-0.644, 0.072, 21.702], [3.913, -5.386, 21.702], [3.001, -2.657, 21.702], [2.09, 0.072, 21.702], [6.647, -5.386, 21.702], [5.736, -2.657, 21.702], [4.824, 0.072, 21.702]]}, "structure_relaxed_by_DFT": {"cell_angstrom": [[0.0, -8.187, 0.0], [8.203, 0.0, 0.0], [0.0, 0.0, 27.202]], "elements": ["Sr", "Sr", "O", "O", "O", "O", "Sr", "Sr", "O", "O", "O", "O", "Zr", "Zr", "Zr", "Zr", "O", "O", "O", "O", "Sr", "Sr", "O", "O", "O", "O", "Sr", "Sr", "O", "O", "O", "O", "Zr", "Zr", "Zr", "Zr", "O", "O", "O", "O", "Ta", "Ta", "Ta", "Ta", "Ta", "Ta", "Ta", "Ta", "Ta", "Ta", "Ta", "Ta", "Ta", "Ta", "Ta", "Ta", "Ta", "Ta", "Ta", "Ta", "Ta", "Ta", "Ta", "Ta", "Ta", "Ta", "Ta", "Ta", "Ta", "Ta", "Ta", "Ta", "Ta", "Ta", "Ta", "Ta"], "positions_angstrom": [[6.204, -6.133, 11.736], [2.283, -6.134, 11.842], [4.524, -3.904, 12.04], [4.148, -0.654, 12.053], [7.796, -4.221, 12.05], [8.31, -7.439, 12.078], [2.177, -2.153, 11.73], [6.268, -2.065, 11.722], [0.15, -1.988, 10.304], [2.098, -4.256, 10.276], [2.125, -7.981, 10.164], [4.289, -6.176, 10.182], [0.112, 0.062, 10.033], [0.05, -4.067, 9.992], [4.146, -8.276, 9.986], [4.183, -4.088, 9.963], [3.93, -2.082, 9.592], [6.207, -3.918, 9.638], [6.221, -0.113, 9.901], [8.089, -6.095, 9.583], [2.035, -6.141, 8.07], [6.082, -6.141, 8.014], [0.383, -3.769, 7.916], [0.383, -0.325, 7.916], [3.889, -4.418, 7.914], [3.889, -7.863, 7.914], [6.393, -2.047, 7.815], [2.253, -2.051, 7.576], [4.343, -2.051, 6.148], [6.255, -4.208, 6.286], [6.254, -8.082, 6.282], [0.217, -6.143, 6.198], [4.196, -8.124, 5.964], [0.126, -0.016, 5.985], [0.12, -4.082, 5.985], [4.192, -4.167, 5.963], [8.1, -2.052, 5.69], [2.16, -3.95, 5.731], [2.164, -0.163, 5.724], [4.224, -6.146, 5.5], [2.084, -4.034, 14.765], [1.29, -1.406, 14.763], [0.148, -7.127, 14.154], [4.759, -3.947, 14.147], [4.063, -0.942, 14.148], [2.906, -6.67, 14.824], [-0.589, -4.164, 14.137], [6.698, -1.392, 14.787], [5.708, -6.692, 14.791], [1.163, -5.435, 16.927], [0.251, -2.714, 16.947], [-0.638, 0.054, 16.96], [3.948, -5.356, 16.964], [3.032, -2.638, 16.922], [2.094, 0.047, 16.992], [6.666, -5.392, 16.922], [5.729, -2.684, 16.918], [4.832, 0.056, 16.963], [2.097, -4.037, 19.303], [1.186, -1.308, 19.303], [0.274, -6.766, 19.303], [4.832, -4.037, 19.303], [3.92, -1.308, 19.303], [3.009, -6.766, 19.303], [-0.637, -4.037, 19.303], [6.654, -1.308, 19.303], [5.743, -6.766, 19.303], [1.186, -5.401, 21.634], [0.274, -2.672, 21.634], [-0.637, 0.057, 21.634], [3.92, -5.401, 21.634], [3.009, -2.672, 21.634], [2.097, 0.057, 21.634], [6.654, -5.401, 21.634], [5.743, -2.672, 21.634], [4.832, 0.057, 21.634]]}, "run_times": ["search of a film's placings with PET-MAD (76 atoms): 47 s on 16 vCPUs (Intel Xeon).", "r²SCAN+rVV10 relaxation of a slab, 5 runs (36 to 76 atoms): 57 to 321 s each on 16 vCPUs (AMD EPYC, Intel Xeon).", "r²SCAN+rVV10 levels of a slab (76 atoms): 38 s on 16 vCPUs (AMD EPYC)."]}